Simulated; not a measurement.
{"formula": "Ba5(BO3)3Br", "space_group": "C222_1", "property": "dielectric response", "method": {"name": "r²SCAN perturbation theory, at 0 K", "program": "dft", "known_error": "In our tests against measurements, in r²SCAN, electronic permittivities of main-group and closed-shell compounds were typically 4% too high (65 crystals), and static ones under 20 were 4% off (85, mostly measured at room temperature)."}, "notes": ["The indices and the reflectance, at normal incidence, hold well below the gap and above the vibrations, and the polarisability is by Clausius and Mossotti's relation. A single permittivity is a mean over directions, and the single index and the reflectance follow from the mean electronic permittivity. The principal indices are listed lowest first, and the birefringence is their spread.", "Tensors have x along a and y in the plane of a and b, and a Born tensor is that of the atom at its site's listed position, with a row for each direction of the field. An element's sites are numbered in the structure's order.", "The listed frequencies are harmonic, at Γ and transverse, with each degenerate set given once. Stability away from Γ wasn't calculated.", "The static permittivity is for a cell that keeps its shape, so it leaves out any part from a piezoelectric strain.", "The remaining notes are on the crystal's structure and ground state.", "The gap in r²SCAN is typically 20 to 30% too narrow, by our tests."], "structure": {"cell": {"a": 10.537, "b": 14.842, "c": 8.071}, "sites": [["Ba", "4a", 0.2417, 0, 0], ["Ba", "4b", 0, 0.3599, 0.25], ["Ba", "4b", 0, 0.6385, 0.25], ["Ba", "8c", 0.1394, 0.1314, 0.4334], ["B", "4a", 0.6236, 0, 0], ["B", "8c", 0.192, 0.2091, 0.0299], ["O", "4a", 0.4913, 0, 0], ["O", "8c", 0.1201, 0.1489, 0.1198], ["O", "8c", 0.1402, 0.2914, 0.9861], ["O", "8c", 0.1829, 0.3124, 0.4878], ["O", "8c", 0.186, 0.4995, 0.8494], ["Br", "4b", 0, 0.9433, 0.25]], "relaxed_in": "r²SCAN", "starting_structure": "a calculated one from the Materials Project"}, "values": {"static_permittivity": 12.0, "electronic_permittivity": 3.16, "ionic_permittivity": 8.88, "refractive_index": 1.78, "principal_refractive_indices": [1.769, 1.773, 1.787], "birefringence": 0.018, "reflectance_below_the_gap": 0.078, "electronic_polarisability_Å3_per_formula_unit": 31.5, "static_permittivity_tensor": [[10.3, 0, 0], [0, 11.9, 0], [0, 0, 13.9]], "electronic_permittivity_tensor": [[3.19, 0, 0], [0, 3.14, 0], [0, 0, 3.13]], "born_charges_e": [{"site": "Ba1", "mean": 2.71, "tensor": [[2.83, 0, 0], [0, 2.75, 0.25], [0, 0.27, 2.54]]}, {"site": "Ba2", "mean": 2.67, "tensor": [[2.5, 0, -0.05], [0, 2.6, 0], [-0.11, 0, 2.91]]}, {"site": "Ba3", "mean": 2.67, "tensor": [[2.55, 0, -0.33], [0, 2.49, 0], [-0.38, 0, 2.98]]}, {"site": "Ba4", "mean": 2.62, "tensor": [[2.79, 0.05, 0.09], [0.06, 2.53, -0.05], [0.14, -0.02, 2.53]]}, {"site": "B1", "mean": 1.89, "tensor": [[2.53, 0, 0], [0, 0.51, 0.19], [0, 0.02, 2.63]]}, {"site": "B2", "mean": 2.02, "tensor": [[2.51, -0.3, -0.69], [-0.31, 2.59, -0.92], [-0.76, -0.94, 0.97]]}, {"site": "O1", "mean": -2.04, "tensor": [[-2.79, 0, 0], [0, -1.54, -0.05], [0, -0.02, -1.78]]}, {"site": "O2", "mean": -2.06, "tensor": [[-1.98, -0.24, 0.4], [-0.28, -2.08, 0.44], [0.41, 0.37, -2.12]]}, {"site": "O3", "mean": -2.02, "tensor": [[-2.06, 0.41, -0.03], [0.48, -2.46, 0.52], [-0.03, 0.5, -1.55]]}, {"site": "O4", "mean": -1.98, "tensor": [[-2.53, 0.25, -0.43], [0.25, -2.03, -0.08], [-0.45, -0.1, -1.36]]}, {"site": "O5", "mean": -1.94, "tensor": [[-1.97, 0.13, 0.36], [0.15, -1.44, -0.06], [0.32, -0.01, -2.4]]}, {"site": "Br", "mean": -1.19, "tensor": [[-1.12, 0, -0.15], [0, -1.02, 0], [-0.15, 0, -1.42]]}], "infrared_active_frequencies_cm-1": [46, 52, 56, 58, 63, 64, 67, 67, 72, 76, 80, 84, 90, 92, 97, 100, 108, 111, 114, 119, 119, 122, 127, 132, 132, 134, 136, 144, 145, 156, 158, 167, 169, 172, 173, 173, 184, 187, 189, 192, 194, 195, 204, 208, 212, 216, 216, 228, 230, 239, 264, 267, 288, 294, 567, 569, 570, 572, 578, 579, 580, 582, 582, 750, 755, 757, 775, 777, 899, 900, 901, 902, 1175, 1182, 1213, 1225, 1230, 1240, 1244, 1245, 1270], "permittivity_that_each_adds": [0.78, 0.0, 0.23, 0.01, 0.67, 0.07, 0.49, 0.02, 0.01, 0.17, 0.06, 0.09, 0.17, 0.05, 0.0, 0.0, 0.07, 0.05, 0.04, 0.0, 0.0, 0.01, 0.05, 0.02, 0.03, 0.53, 0.58, 0.08, 0.0, 0.06, 0.21, 0.19, 0.41, 0.02, 1.07, 0.43, 0.13, 0.41, 0.07, 0.15, 0.02, 0.18, 0.0, 0.07, 0.07, 0.02, 0.43, 0.0, 0.03, 0.05, 0.0, 0.21, 0.01, 0.02, 0.0, 0.0, 0.0, 0.01, 0.01, 0.0, 0.0, 0.0, 0.0, 0.02, 0.0, 0.0, 0.0, 0.02, 0.0, 0.0, 0.0, 0.0, 0.11, 0.0, 0.01, 0.01, 0.04, 0.02, 0.02, 0.02, 0.06], "other_optical_frequencies_cm-1": [67, 74, 80, 94, 106, 124, 140, 152, 167, 183, 205, 208, 224, 255, 269, 564, 586, 589, 750, 900, 905, 1173, 1192, 1256], "highest_polar_longitudinal_frequency_cm-1": 1315}, "ground_state": {"method": "r²SCAN", "program": "dft", "energy_above_hull_meV_per_atom": 0, "magnetic_order": "none"}, "notes_on_the_results": {"notes": ["Of the 8.88 that the ions add to the mean permittivity, 1.07 comes from the vibration at 173 cm⁻¹ (kinetic energy 73% O, 15% Ba and 12% B) and 0.78 from that at 46 cm⁻¹ (74% Ba and 17% O). The polar vibrations' mean frequency, weighted by what each adds and taken over inverse squares, is 93 cm⁻¹.", "The lowest optical vibration's kinetic energy is 74% Ba and 17% O, and the highest one's 74% B and 26% O."]}, "run_times": {"this_property": ["r²SCAN DFPT Γ-point phonons, permittivity and Born charges with their ground state (36 atoms, 3×3×3 k-mesh, further k-points of its own for the field's response): 2.5 min on 16 vCPUs (AMD EPYC)."]}}